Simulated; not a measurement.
{"formula": "Au2InSb", "space_group": "R-3m", "property": "electric field gradients and quadrupole couplings", "method": {"name": "r²SCAN", "program": "dft", "known_error": "These runs use's own PAW data, which differ from the ground state's."}, "notes": ["The gradients are for atoms at rest. Vzz is the tensor's principal value of largest size. A coupling is the size of eQVzz/h, for the isotope's tabulated quadrupole moment Q (Stone, IAEA, INDC(NDS)-0833, 2021).", "Spin–orbit coupling is left out, which can move the gradients at and beside Au, In and Sb. In our tests it moved some heavy elements' by next to nothing, and Bi's in Bi₂Se₃ by over half."], "caution": "Some of these results are doubtful; see the notes after them.", "structure": {"cell": {"a": 4.107, "c": 18.857}, "sites": [["Au", "6c", 0, 0, 0.2502], ["In", "3a", 0, 0, 0], ["Sb", "3b", 0, 0, 0.5]], "relaxed_in": "r²SCAN", "starting_structure": "a calculated one from the Alexandria database"}, "values": {"sites": {"Au": {"Vzz_1e21_V_per_m2": 3.62, "asymmetry": 0.0, "Vzz_axis": "along c", "isotope": "197Au", "quadrupole_coupling_size_MHz": 47.9, "highest_NQR_line_MHz": 23.9}, "In": {"Vzz_1e21_V_per_m2": 4.3, "asymmetry": 0.0, "isotope": "115In", "quadrupole_coupling_size_MHz": 80.3, "highest_NQR_line_MHz": 13.4}, "Sb": {"Vzz_1e21_V_per_m2": null}}}, "ground_state": {"method": "r²SCAN", "program": "dft", "energy_above_hull_meV_per_atom": 66, "magnetic_order": "none"}, "notes_on_the_results": {"notes": ["In 10²¹ V/m², Vzz comes out as +0.56 (asymmetry 0.00) at Sb. That isn't given as a value, since it changes much with the k-points.", "By Löwdin's projections in the DFT code, Au's d orbitals hold 9.63 electrons, and dxy + dx²−y² − (dxz + dyz)/2 − dz² is −0.02, with z along the axis of Vzz. These counts move charge from anions to cations, so they compare only between sites with like neighbours, and to about 0.03 electron. A positive imbalance makes Vzz more positive, but uneven p orbitals, which aren't counted, often outweigh it.", "The gradient at Au is less sure than the known error says. Those of linear gold(I) were 11 to 38% too small, and those of square-planar gold(III) up to 1.9 mm/s off, most of all where the measured one is near zero.", "At In, a coarser mesh of k-points may change the gradient by up to a quarter, or by 0.04 × 10²¹ V/m² where it is small.", "The remaining notes are on the crystal's structure and ground state.", "The crystal lies 66 meV per atom above another structure of this formula, one built by analogy with a form of Pt₂InSb, in space group P-6m2."]}, "run_times": {"this_property": ["r²SCAN single point with electric field gradients (4 atoms, 10,976 k-points): 70 s on 4 vCPUs (Intel Xeon).", "r²SCAN single point with electric field gradients on a coarser k-mesh as a check (4 atoms, 5,324 k-points): 46 s on 4 vCPUs (Intel Xeon).", "r²SCAN single point (4 atoms, 2,560 k-points): 50 s on 4 vCPUs (Intel Xeon).", "Together these used 11 vCPU-minutes."]}}